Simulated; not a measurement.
{"material": "amorphous SiO₂/largely crystalline HfO₂ with an oxide layer of 75% Sc and 25% In", "family": "dipole layers between amorphous silica and largely crystalline hafnia", "design": {"dopant": "Sc", "codopant": "In", "share": 25}, "added_cations_1e14_per_cm2": {"In": 1.81, "Sc": 5.44}, "method": "Learned potentials made this structure. NEP89 quenched the two films, and PET-MAD relaxed them, and then, with every mass set to 25 u, melted the middle of the stack at 5000 K, held it at 3200 K for 4.5 ps, cooled it to 1400 K in 9 ps and then to 100 K, and relaxed it. r²SCAN at 500 eV (PAW, Γ point, dipole correction) then relaxed it for up to 12 steps, towards 0.12 eV/Å. Atoms tagged 0 stayed where the potentials put them, and those tagged 2 moved as one body. The undoped stacks' and crystalline oxides' values were calculated beforehand in the DFT code, with the same PAW files. A threshold shift is the vacuum step of a blank, which is the same stack with a layer of HfO₂, less this stack's.", "check_against_measurements": "This method missed its check: for six elements, differences between mean shifts were 0.32 V off, where 0.25 was allowed and predicting no change gives 0.44. That supports a large change's direction, and not its size. The other quantities are unchecked. No measured shift was compared for In. Measured with Sc alone, in other stacks: −0.05 V for a whole film of its oxide, with fixed charge taken out (Adachi et al., ECS Transactions 11(4), 157, 2007).", "limits": "There is no silicon channel, gate metal or fixed charge, and the layer was put at the interface by hand. The potentials have no explicit long-range electrostatics. PET-MAD's energies favour large dipoles more than r²SCAN's do, so it probably exaggerates differences between layers. The slab's free faces can set its gap. The melt's height is fixed by an assumed volume for each oxide, which the added thickness mostly repeats.", "note": "This is one small glass. Its step scatters from glass to glass by 0.6 to 1.2 V, depending on the layer, so only the mean of many is a prediction. A state's shares are as the DFT code divides it among the atoms, and another division would give other shares.", "zero_of_the_shifts": "The blank only adds HfO₂ to HfO₂, which should shift nothing, yet its vacuum step lies 0.26 ± 0.05 V from that of the stack with no layer, for an unknown cause. So the zero of these shifts is unsure by about that much, and those from the blank were mostly more negative than the measured ones. This layer's mean shift is negative from the blank and positive from the stack with no layer, so the calculation doesn't show which way it moves a threshold.", "threshold_shift_of_all_cells_V": {"mean": -0.006, "standard_error": 0.071, "cells": 124, "mean_from_the_stack_with_no_layer": 0.261}, "r2SCAN": {"vacuum_step_hafnia_less_silica_eV": -0.539, "slab_gap_eV": 3.11, "highest_filled_state_shares": {"O": 0.96, "Si": 0.0, "Hf": 0.04, "Sc": 0.0, "In": 0.0}, "lowest_empty_state_shares": {"O": 0.46, "Si": 0.04, "Hf": 0.01, "Sc": 0.2, "In": 0.28}, "threshold_shift_V": -0.85, "largest_force_left_eV_per_angstrom": 0.161, "dopants": {"In": {"effective_coordination_number": 4.99, "oxygen_bond_angstrom": 2.155, "share_of_its_oxygens_on_Si": 0.55, "share_of_its_oxygens_on_Hf": 0.45}, "Sc": {"effective_coordination_number": 4.88, "oxygen_bond_angstrom": 2.076, "share_of_its_oxygens_on_Si": 0.57, "share_of_its_oxygens_on_Hf": 0.57}}, "Si_O_Si_bridges": 40, "oxygens_on_one_Si": 17, "O_O_bonds": 0}, "structure_from_the_learned_potentials": {"cell_angstrom": [10.5, 10.5, 29.0], "elements": "O O O Si O O Si Si O O O O O O Si O O Si Si O O O Si O O Si Si Si Si O O O Si Si O O O O O O O O O Si O Si O O O O O O Si Si Si O Si O Si O Si O O Si O Si Si O O O O O O O Hf O O O Hf O O O Hf O O O O Hf Hf Hf O Hf Hf Hf O Hf Hf O Hf O Hf Hf O O O Hf Hf O O O O O Hf O O O Hf O O O Hf Hf O Hf O Hf Hf O O O O O O O O O Hf O O O O O O O Sc Sc O O O O Sc O O Sc O O In O O Sc In O Sc O", "tags": "00101011101100111000011000001111010101111000110011001100011111110000110021212221121112122211212111211121221221111212221222212111111222112222121211111111111111111111", "positions_angstrom": [[1.993, 1.491, 9.027], [4.124, 2.274, 7.63], [3.166, 5.985, 16.157], [9.264, 4.665, 6.106], [8.595, 8.94, 10.419], [5.684, 2.677, 5.599], [4.762, 9.934, 9.668], [5.018, 4.56, 9.969], [8.219, 1.03, 10.324], [8.797, 4.752, 7.661], [5.403, 4.625, 11.556], [0.636, 5.554, 9.464], [2.145, 7.383, 8.091], [10.11, 0.345, 8.783], [4.43, 7.204, 10.519], [10.17, 7.63, 13.905], [3.774, 3.553, 9.748], [0.971, 0.713, 8.02], [4.201, 2.12, 6.025], [4.209, 0.537, 5.663], [8.827, 8.846, 6.116], [3.859, 2.358, 12.6], [8.687, 10.306, 9.382], [0.707, 1.694, 6.737], [6.186, 9.282, 6.095], [2.077, 8.446, 6.858], [9.853, 7.606, 6.426], [4.667, 9.713, 6.483], [4.667, 1.15, 11.977], [7.207, 6.415, 15.724], [7.75, 2.346, 15.029], [6.504, 4.397, 9.295], [0.854, 7.152, 9.055], [8.482, 3.148, 13.825], [7.365, 2.613, 7.73], [4.604, 6.039, 9.419], [4.688, 10.034, 8.072], [3.892, 8.616, 10.02], [3.294, 6.619, 11.507], [0.751, 7.971, 10.433], [4.651, 10.261, 12.868], [10.065, 7.369, 8.052], [2.804, 2.816, 5.452], [7.881, 3.848, 8.648], [4.208, 0.732, 10.46], [7.67, 1.106, 11.841], [1.689, 9.894, 7.462], [1.978, 3.761, 7.729], [9.215, 5.901, 11.226], [5.971, 7.436, 11.176], [3.549, 8.567, 6.182], [7.71, 10.076, 8.119], [3.891, 9.486, 14.084], [10.145, 4.738, 10.46], [2.926, 2.761, 8.598], [8.186, 3.61, 5.433], [1.425, 3.113, 6.343], [6.221, 9.696, 10.324], [8.176, 6.076, 17.033], [7.537, 10.096, 12.448], [7.149, 8.823, 11.411], [8.711, 2.034, 12.657], [6.198, 1.761, 11.929], [3.118, 6.736, 13.099], [9.304, 6.249, 5.69], [7.235, 2.443, 6.108], [7.643, 9.903, 6.508], [7.726, 0.898, 5.817], [8.975, 3.728, 9.865], [0.541, 3.956, 11.538], [0.268, 4.088, 5.773], [0.856, 7.983, 5.874], [8.297, 5.031, 23.514], [9.574, 8.663, 19.881], [1.752, 3.278, 23.138], [4.472, 6.062, 13.704], [8.294, 1.532, 23.51], [0.281, 10.279, 21.753], [9.667, 8.528, 22.04], [1.512, 10.047, 18.55], [1.155, 8.739, 16.29], [0.279, 3.28, 21.751], [5.792, 7.077, 19.285], [9.474, 7.059, 16.675], [9.768, 4.915, 19.889], [3.004, 10.286, 21.555], [4.32, 8.514, 19.906], [1.753, 10.279, 23.141], [1.753, 6.778, 23.134], [7.004, 6.779, 23.142], [2.942, 8.289, 13.503], [3.142, 3.938, 16.405], [4.419, 8.531, 22.037], [3.345, 10.164, 19.392], [3.047, 8.531, 23.507], [5.735, 9.475, 16.892], [8.702, 3.265, 19.262], [9.187, 9.892, 17.676], [7.0, 3.278, 23.139], [1.898, 2.262, 16.588], [4.601, 3.348, 19.299], [1.001, 4.924, 18.735], [0.604, 1.53, 23.567], [5.33, 4.228, 15.522], [3.048, 5.028, 23.505], [9.667, 1.529, 22.039], [10.351, 2.877, 16.482], [5.856, 8.533, 23.567], [5.529, 3.278, 21.749], [5.198, 7.464, 17.455], [6.621, 9.223, 18.796], [9.109, 1.439, 19.946], [6.623, 2.89, 16.761], [3.006, 6.781, 21.551], [0.945, 4.754, 16.592], [5.532, 6.781, 21.752], [4.414, 1.528, 22.039], [0.606, 5.032, 23.564], [1.739, 5.993, 13.567], [8.255, 10.28, 21.556], [7.002, 10.279, 23.139], [9.665, 5.03, 22.04], [8.298, 8.529, 23.512], [1.856, 0.201, 16.424], [0.606, 8.526, 23.565], [0.165, 8.5, 18.114], [8.303, 10.115, 19.445], [6.414, 0.881, 16.762], [1.138, 6.85, 18.471], [7.496, 9.282, 15.636], [3.881, 10.222, 17.442], [8.254, 6.779, 21.556], [0.282, 6.779, 21.745], [5.855, 5.029, 23.564], [4.242, 1.43, 19.887], [4.614, 2.836, 17.385], [4.418, 5.029, 22.035], [5.853, 1.529, 23.565], [3.0, 3.275, 21.552], [3.046, 1.531, 23.515], [4.964, 5.284, 19.83], [8.251, 3.283, 21.555], [6.661, 3.269, 18.816], [5.534, 10.28, 21.746], [5.036, 6.454, 15.662], [4.732, 3.921, 13.518], [8.485, 4.471, 17.042], [0.119, 3.1, 18.433], [7.485, 6.425, 18.45], [10.455, 0.921, 15.793], [1.219, 4.017, 13.334], [9.993, 3.59, 14.387], [2.874, 3.732, 14.408], [8.37, 7.794, 14.733], [4.894, 8.69, 15.109], [8.577, 2.098, 17.41], [1.118, 6.764, 15.571], [2.834, 4.164, 18.606], [2.959, 0.058, 14.822], [8.464, 0.473, 16.121], [7.201, 5.719, 11.889], [7.52, 4.364, 13.385], [9.93, 7.726, 11.881], [7.845, 7.702, 12.577]]}, "structure_after_r2SCAN": {"cell_angstrom": [10.5, 10.5, 29.0], "elements": "O O O Si O O Si Si O O O O O O Si O O Si Si O O O Si O O Si Si Si Si O O O Si Si O O O O O O O O O Si O Si O O O O O O Si Si Si O Si O Si O Si O O Si O Si Si O O O O O O O Hf O O O Hf O O O Hf O O O O Hf Hf Hf O Hf Hf Hf O Hf Hf O Hf O Hf Hf O O O Hf Hf O O O O O Hf O O O Hf O O O Hf Hf O Hf O Hf Hf O O O O O O O O O Hf O O O O O O O Sc Sc O O O O Sc O O Sc O O In O O Sc In O Sc O", "tags": "00101011101100111000011000001111010101111000110011001100011111110000110021212221121112122211212111211121221221111212221222212111111222112222121211111111111111111111", "positions_angstrom": [[1.993, 1.491, 9.027], [4.124, 2.274, 7.63], [2.665, 6.34, 15.965], [9.264, 4.665, 6.106], [8.578, 8.99, 10.372], [5.684, 2.677, 5.599], [4.759, 10.059, 9.67], [4.995, 4.678, 9.881], [8.243, 1.083, 10.319], [8.797, 4.752, 7.661], [5.283, 4.851, 11.469], [0.626, 5.547, 9.444], [2.145, 7.383, 8.091], [10.11, 0.345, 8.783], [4.446, 7.302, 10.376], [9.897, 7.681, 14.116], [3.769, 3.652, 9.676], [0.971, 0.713, 8.02], [4.201, 2.12, 6.025], [4.209, 0.537, 5.663], [8.827, 8.846, 6.116], [3.828, 2.604, 12.535], [8.684, 10.34, 9.378], [0.707, 1.694, 6.737], [6.186, 9.282, 6.095], [2.077, 8.446, 6.858], [9.853, 7.606, 6.426], [4.667, 9.713, 6.483], [4.574, 1.362, 11.907], [6.722, 6.796, 15.63], [7.291, 2.626, 14.915], [6.52, 4.432, 9.302], [0.854, 7.152, 9.055], [8.127, 3.357, 13.744], [7.365, 2.613, 7.73], [4.682, 6.16, 9.251], [4.688, 10.034, 8.072], [3.887, 8.748, 10.02], [3.225, 6.698, 11.237], [0.709, 7.949, 10.442], [4.416, 10.513, 12.828], [10.065, 7.369, 8.052], [2.804, 2.816, 5.452], [7.881, 3.848, 8.648], [4.175, 0.891, 10.38], [7.599, 1.184, 11.799], [1.689, 9.894, 7.462], [1.978, 3.761, 7.729], [9.279, 5.804, 11.328], [5.977, 7.538, 11.068], [3.549, 8.567, 6.182], [7.71, 10.076, 8.119], [3.446, 9.744, 13.872], [10.167, 4.691, 10.426], [2.926, 2.761, 8.598], [8.186, 3.61, 5.433], [1.425, 3.113, 6.343], [6.205, 9.832, 10.346], [7.628, 6.475, 16.991], [7.516, 10.177, 12.444], [7.185, 8.912, 11.354], [8.518, 2.206, 12.659], [6.133, 1.832, 11.81], [2.763, 7.003, 12.746], [9.304, 6.249, 5.69], [7.235, 2.443, 6.108], [7.643, 9.903, 6.508], [7.726, 0.898, 5.817], [8.967, 3.719, 9.85], [0.562, 3.822, 11.428], [0.268, 4.088, 5.773], [0.856, 7.983, 5.874], [7.73, 5.523, 23.367], [9.036, 9.143, 19.757], [1.186, 3.77, 22.991], [4.01, 6.374, 13.575], [7.728, 2.023, 23.362], [-0.286, 10.771, 21.605], [9.1, 9.02, 21.892], [1.0, 10.476, 18.425], [0.591, 9.189, 16.191], [-0.288, 3.772, 21.604], [5.221, 7.523, 19.188], [8.891, 7.497, 16.692], [9.265, 5.394, 19.725], [2.437, 10.778, 21.408], [3.772, 9.002, 19.754], [1.186, 10.771, 22.993], [1.186, 7.269, 22.986], [6.437, 7.27, 22.994], [2.592, 8.579, 13.096], [2.669, 4.279, 16.249], [3.852, 9.023, 21.889], [2.815, 10.649, 19.246], [2.48, 9.023, 23.359], [5.232, 9.84, 16.75], [8.193, 3.742, 19.105], [8.677, 10.308, 17.564], [6.433, 3.77, 22.991], [1.441, 2.615, 16.42], [4.113, 3.796, 19.158], [0.519, 5.324, 18.61], [0.038, 2.022, 23.419], [4.899, 4.61, 15.406], [2.481, 5.52, 23.357], [9.1, 2.021, 21.892], [9.902, 3.202, 16.381], [5.289, 9.024, 23.419], [4.962, 3.77, 21.601], [4.657, 7.853, 17.332], [6.103, 9.642, 18.652], [8.569, 1.913, 19.802], [6.138, 3.256, 16.639], [2.439, 7.272, 21.403], [0.478, 5.077, 16.464], [4.965, 7.272, 21.605], [3.848, 2.02, 21.891], [0.039, 5.524, 23.417], [1.287, 6.33, 12.95], [7.688, 10.771, 21.408], [6.436, 10.771, 22.991], [9.098, 5.521, 21.892], [7.731, 9.021, 23.365], [1.42, 0.536, 16.24], [0.04, 9.018, 23.418], [-0.368, 8.943, 18.026], [7.763, 10.596, 19.301], [5.93, 1.243, 16.66], [0.655, 7.235, 18.132], [7.006, 9.61, 15.522], [3.366, 10.627, 17.274], [7.687, 7.271, 21.409], [-0.285, 7.27, 21.597], [5.288, 5.521, 23.416], [3.708, 1.902, 19.746], [4.129, 3.217, 17.252], [3.851, 5.521, 21.887], [5.286, 2.02, 23.418], [2.434, 3.766, 21.404], [2.479, 2.022, 23.367], [4.394, 5.74, 19.703], [7.684, 3.774, 21.407], [6.15, 3.687, 18.683], [4.967, 10.772, 21.598], [4.556, 6.844, 15.522], [4.431, 4.284, 13.397], [7.963, 4.874, 16.993], [-0.356, 3.518, 18.332], [6.885, 6.791, 18.382], [9.968, 1.272, 15.681], [0.823, 4.345, 13.244], [9.583, 3.896, 14.325], [2.483, 4.074, 14.223], [7.997, 8.103, 14.699], [4.357, 8.969, 14.99], [8.091, 2.485, 17.289], [0.7, 7.126, 15.714], [2.355, 4.581, 18.423], [2.424, 0.268, 14.573], [7.965, 0.83, 15.978], [7.172, 5.839, 11.735], [7.173, 4.562, 13.29], [10.081, 7.572, 12.055], [7.854, 7.773, 12.499]]}, "run_times": ["melt and quench of 2 cells with the learned potential PET-MAD, 64 runs (164 atoms): 2,433 to 5,319 s each on 4 vCPUs (AMD EPYC, Intel Xeon).", "r²SCAN relaxation, 126 runs (164 atoms): 102 to 1,076 s each on 16 vCPUs (AMD EPYC, Intel Xeon).", "HSE06 single point, 4 runs (164 atoms): 652 to 1,494 s each on 16 vCPUs (AMD EPYC, Intel Xeon)."]}